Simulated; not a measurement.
{"formula": "CaCuP2O7", "space_group": "P2_1/c", "property": "infrared spectrum", "method": {"name": "r²SCAN, from the harmonic vibrations at Γ and the Born charges, with those charges from Berry phases, and with the electronic permittivity in HSE06", "program": "dft", "known_error": "In our tests of r²SCAN on 200 measured infrared and Raman lines of 41 crystals, half of the frequencies were within 1.6% and nine in ten within 7%, soft ones worst, but no intensity was compared with a measurement; none of those tests was on a magnet."}, "notes": ["In our tests HSE06's electronic permittivity was 5% below the measured one in MnO, and 7 to 25% below PBEsol+U's in four oxides.", "By symmetry, the optical modes are 33Ag + 33Bg, seen in Raman spectra alone; and 32Au + 31Bu, seen in infrared spectra alone.", "Only a few kinds of bond are examined in naming a mode's motion, so it may also stretch others.", "The lines are at their harmonic, transverse frequencies. Stability away from Γ wasn't calculated. Intensities are areas, averaged over directions and for a mole of the formula as it's written. A relative one has the largest as 100, and is null where symmetry forbids the line. Brackets give the direction of the field that is absorbed. Only the main shares of the kinetic energy are given.", "The remaining notes are on the crystal's structure and ground state.", "r²SCAN can choose the wrong magnetic order, or give one to a crystal that really has none."], "caution": "Some of these results are doubtful; see the notes after them.", "values": {"infrared_active_lines": 63, "strongest_line_cm-1": 1103, "its_intensity_km_per_mol": 772, "total_intensity_km_per_mol": 7647, "highest_polar_longitudinal_frequency_cm-1": 1217, "lines": [{"frequency_cm-1": 79, "symmetry": "Ag", "relative_intensity": null, "raman_active": true, "kinetic_energy": "O 38%, Cu 24%, Ca 19%"}, {"frequency_cm-1": 82, "symmetry": "Bg", "relative_intensity": null, "raman_active": true, "kinetic_energy": "O 38%, Cu 27%, Ca 19%"}, {"frequency_cm-1": 93, "symmetry": "Au (∥ b)", "relative_intensity": 0, "raman_active": false, "kinetic_energy": "Cu 47%, O 37%"}, {"frequency_cm-1": 97, "symmetry": "Ag", "relative_intensity": null, "raman_active": true, "kinetic_energy": "O 41%, Ca 30%, Cu 23%"}, {"frequency_cm-1": 103, "symmetry": "Bu (⊥ b)", "relative_intensity": 0, "raman_active": false, "kinetic_energy": "O 46%, Cu 27%, P 26%", "motion": "shifts P₂O₇ groups"}, {"frequency_cm-1": 116, "symmetry": "Au (∥ b)", "relative_intensity": 3, "raman_active": false, "kinetic_energy": "Ca 44%, O 41%"}, {"frequency_cm-1": 118, "symmetry": "Ag", "relative_intensity": null, "raman_active": true, "kinetic_energy": "O 44%, Cu 40%, P 17%"}, {"frequency_cm-1": 121, "symmetry": "Bg", "relative_intensity": null, "raman_active": true, "kinetic_energy": "O 53%, Cu 29%"}, {"frequency_cm-1": 126, "symmetry": "Ag", "relative_intensity": null, "raman_active": true, "kinetic_energy": "Ca 37%, O 35%, Cu 17%"}, {"frequency_cm-1": 133, "symmetry": "Au (∥ b)", "relative_intensity": 0, "raman_active": false, "kinetic_energy": "Cu 45%, O 39%"}, {"frequency_cm-1": 133, "symmetry": "Bg", "relative_intensity": null, "raman_active": true, "kinetic_energy": "O 60%, Ca 17%"}, {"frequency_cm-1": 134, "symmetry": "Bu (⊥ b)", "relative_intensity": 1, "raman_active": false, "kinetic_energy": "O 46%, Cu 26%, Ca 18%"}, {"frequency_cm-1": 140, "symmetry": "Au (∥ b)", "relative_intensity": 4, "raman_active": false, "kinetic_energy": "Ca 62%, O 21%"}, {"frequency_cm-1": 141, "symmetry": "Ag", "relative_intensity": null, "raman_active": true, "kinetic_energy": "O 36%, Ca 28%, Cu 23%"}, {"frequency_cm-1": 141, "symmetry": "Bg", "relative_intensity": null, "raman_active": true, "kinetic_energy": "O 37%, Cu 37%, P 19%"}, {"frequency_cm-1": 146, "symmetry": "Ag", "relative_intensity": null, "raman_active": true, "kinetic_energy": "O 39%, Ca 36%"}, {"frequency_cm-1": 148, "symmetry": "Bg", "relative_intensity": null, "raman_active": true, "kinetic_energy": "Cu 41%, Ca 28%, O 24%"}, {"frequency_cm-1": 155, "symmetry": "Bu (⊥ b)", "relative_intensity": 5, "raman_active": false, "kinetic_energy": "O 39%, Ca 35%"}, {"frequency_cm-1": 162, "symmetry": "Bg", "relative_intensity": null, "raman_active": true, "kinetic_energy": "O 60%, Ca 18%, P 17%"}, {"frequency_cm-1": 162, "symmetry": "Au (∥ b)", "relative_intensity": 0, "raman_active": false, "kinetic_energy": "O 77%"}, {"frequency_cm-1": 166, "symmetry": "Bu (⊥ b)", "relative_intensity": 0, "raman_active": false, "kinetic_energy": "O 72%, Cu 16%"}, {"frequency_cm-1": 171, "symmetry": "Au (∥ b)", "relative_intensity": 1, "raman_active": false, "kinetic_energy": "O 53%, Ca 23%, P 19%"}, {"frequency_cm-1": 176, "symmetry": "Bg", "relative_intensity": null, "raman_active": true, "kinetic_energy": "O 51%, Ca 18%, P 17%"}, {"frequency_cm-1": 176, "symmetry": "Au (∥ b)", "relative_intensity": 0, "raman_active": false, "kinetic_energy": "O 46%, Cu 30%"}, {"frequency_cm-1": 177, "symmetry": "Bu (⊥ b)", "relative_intensity": 5, "raman_active": false, "kinetic_energy": "Ca 34%, O 31%, Cu 24%"}, {"frequency_cm-1": 180, "symmetry": "Ag", "relative_intensity": null, "raman_active": true, "kinetic_energy": "O 46%, Cu 28%"}, {"frequency_cm-1": 180, "symmetry": "Ag", "relative_intensity": null, "raman_active": true, "kinetic_energy": "Ca 40%, O 36%, Cu 19%"}, {"frequency_cm-1": 181, "symmetry": "Bu (⊥ b)", "relative_intensity": 33, "raman_active": false, "kinetic_energy": "Ca 52%, O 32%"}, {"frequency_cm-1": 193, "symmetry": "Bg", "relative_intensity": null, "raman_active": true, "kinetic_energy": "O 63%, Ca 20%"}, {"frequency_cm-1": 194, "symmetry": "Au (∥ b)", "relative_intensity": 2, "raman_active": false, "kinetic_energy": "Ca 70%, O 20%"}, {"frequency_cm-1": 196, "symmetry": "Ag", "relative_intensity": null, "raman_active": true, "kinetic_energy": "O 73%"}, {"frequency_cm-1": 201, "symmetry": "Ag", "relative_intensity": null, "raman_active": true, "kinetic_energy": "Ca 49%, O 38%"}, {"frequency_cm-1": 206, "symmetry": "Bu (⊥ b)", "relative_intensity": 3, "raman_active": false, "kinetic_energy": "O 57%, Ca 27%"}, {"frequency_cm-1": 208, "symmetry": "Bg", "relative_intensity": null, "raman_active": true, "kinetic_energy": "Ca 52%, O 21%"}, {"frequency_cm-1": 212, "symmetry": "Au (∥ b)", "relative_intensity": 0, "raman_active": false, "kinetic_energy": "O 67%, P 27%", "motion": "shifts P₂O₇ groups"}, {"frequency_cm-1": 215, "symmetry": "Bg", "relative_intensity": null, "raman_active": true, "kinetic_energy": "O 46%, Ca 26%, Cu 21%"}, {"frequency_cm-1": 215, "symmetry": "Bu (⊥ b)", "relative_intensity": 13, "raman_active": false, "kinetic_energy": "O 63%, Cu 17%, Ca 16%"}, {"frequency_cm-1": 221, "symmetry": "Ag", "relative_intensity": null, "raman_active": true, "kinetic_energy": "O 62%"}, {"frequency_cm-1": 225, "symmetry": "Au (∥ b)", "relative_intensity": 13, "raman_active": false, "kinetic_energy": "O 43%, Ca 38%"}, {"frequency_cm-1": 241, "symmetry": "Bg", "relative_intensity": null, "raman_active": true, "kinetic_energy": "Ca 43%, O 31%, Cu 22%"}, {"frequency_cm-1": 244, "symmetry": "Au (∥ b)", "relative_intensity": 0, "raman_active": false, "kinetic_energy": "O 71%, P 18%", "motion": "turns P₂O₇ groups"}, {"frequency_cm-1": 248, "symmetry": "Ag", "relative_intensity": null, "raman_active": true, "kinetic_energy": "O 66%, P 20%"}, {"frequency_cm-1": 248, "symmetry": "Bu (⊥ b)", "relative_intensity": 10, "raman_active": false, "kinetic_energy": "O 57%, Ca 24%"}, {"frequency_cm-1": 251, "symmetry": "Bg", "relative_intensity": null, "raman_active": true, "kinetic_energy": "O 51%, Ca 22%, Cu 18%"}, {"frequency_cm-1": 255, "symmetry": "Bu (⊥ b)", "relative_intensity": 10, "raman_active": false, "kinetic_energy": "O 55%, Ca 30%"}, {"frequency_cm-1": 259, "symmetry": "Bu (⊥ b)", "relative_intensity": 0, "raman_active": false, "kinetic_energy": "O 70%, Cu 21%", "motion": "bends P₂O₇ groups"}, {"frequency_cm-1": 262, "symmetry": "Au (∥ b)", "relative_intensity": 0, "raman_active": false, "kinetic_energy": "O 77%"}, {"frequency_cm-1": 265, "symmetry": "Ag", "relative_intensity": null, "raman_active": true, "kinetic_energy": "O 58%, Cu 22%"}, {"frequency_cm-1": 271, "symmetry": "Bg", "relative_intensity": null, "raman_active": true, "kinetic_energy": "O 72%"}, {"frequency_cm-1": 283, "symmetry": "Bu (⊥ b)", "relative_intensity": 23, "raman_active": false, "kinetic_energy": "O 37%, Cu 34%, Ca 18%"}, {"frequency_cm-1": 296, "symmetry": "Au (∥ b)", "relative_intensity": 14, "raman_active": false, "kinetic_energy": "O 62%, Cu 27%"}, {"frequency_cm-1": 297, "symmetry": "Ag", "relative_intensity": null, "raman_active": true, "kinetic_energy": "O 57%, Cu 34%"}, {"frequency_cm-1": 299, "symmetry": "Bg", "relative_intensity": null, "raman_active": true, "kinetic_energy": "O 81%"}, {"frequency_cm-1": 319, "symmetry": "Ag", "relative_intensity": null, "raman_active": true, "kinetic_energy": "O 88%", "motion": "bends P₂O₇ groups"}, {"frequency_cm-1": 322, "symmetry": "Bu (⊥ b)", "relative_intensity": 1, "raman_active": false, "kinetic_energy": "O 74%, Cu 17%", "motion": "bends P₂O₇ groups"}, {"frequency_cm-1": 328, "symmetry": "Au (∥ b)", "relative_intensity": 5, "raman_active": false, "kinetic_energy": "O 54%, Cu 36%"}, {"frequency_cm-1": 331, "symmetry": "Bg", "relative_intensity": null, "raman_active": true, "kinetic_energy": "O 80%", "motion": "bends P₂O₇ groups"}, {"frequency_cm-1": 342, "symmetry": "Ag", "relative_intensity": null, "raman_active": true, "kinetic_energy": "O 80%, P 16%", "motion": "bends P₂O₇ groups"}, {"frequency_cm-1": 346, "symmetry": "Au (∥ b)", "relative_intensity": 0, "raman_active": false, "kinetic_energy": "O 94%", "motion": "bends P₂O₇ groups"}, {"frequency_cm-1": 355, "symmetry": "Bg", "relative_intensity": null, "raman_active": true, "kinetic_energy": "O 70%", "motion": "bends P₂O₇ groups"}, {"frequency_cm-1": 363, "symmetry": "Au (∥ b)", "relative_intensity": 1, "raman_active": false, "kinetic_energy": "O 82%", "motion": "bends P₂O₇ groups"}, {"frequency_cm-1": 367, "symmetry": "Bu (⊥ b)", "relative_intensity": 2, "raman_active": false, "kinetic_energy": "O 77%, P 16%", "motion": "bends P₂O₇ groups"}, {"frequency_cm-1": 379, "symmetry": "Bu (⊥ b)", "relative_intensity": 0, "raman_active": false, "kinetic_energy": "O 85%", "motion": "bends P₂O₇ groups"}, {"frequency_cm-1": 379, "symmetry": "Au (∥ b)", "relative_intensity": 1, "raman_active": false, "kinetic_energy": "O 79%", "motion": "bends P₂O₇ groups"}, {"frequency_cm-1": 381, "symmetry": "Ag", "relative_intensity": null, "raman_active": true, "kinetic_energy": "O 86%", "motion": "bends P₂O₇ groups"}, {"frequency_cm-1": 389, "symmetry": "Bg", "relative_intensity": null, "raman_active": true, "kinetic_energy": "O 75%", "motion": "bends P₂O₇ groups"}, {"frequency_cm-1": 389, "symmetry": "Ag", "relative_intensity": null, "raman_active": true, "kinetic_energy": "O 82%", "motion": "bends P₂O₇ groups"}, {"frequency_cm-1": 411, "symmetry": "Bu (⊥ b)", "relative_intensity": 2, "raman_active": false, "kinetic_energy": "O 91%", "motion": "bends P₂O₇ groups"}, {"frequency_cm-1": 413, "symmetry": "Bg", "relative_intensity": null, "raman_active": true, "kinetic_energy": "O 83%", "motion": "bends P₂O₇ groups"}, {"frequency_cm-1": 422, "symmetry": "Au (∥ b)", "relative_intensity": 2, "raman_active": false, "kinetic_energy": "O 93%", "motion": "bends P₂O₇ groups"}, {"frequency_cm-1": 426, "symmetry": "Bu (⊥ b)", "relative_intensity": 3, "raman_active": false, "kinetic_energy": "O 80%, P 19%", "motion": "bends P₂O₇ groups"}, {"frequency_cm-1": 441, "symmetry": "Ag", "relative_intensity": null, "raman_active": true, "kinetic_energy": "O 93%", "motion": "bends P₂O₇ groups"}, {"frequency_cm-1": 444, "symmetry": "Bg", "relative_intensity": null, "raman_active": true, "kinetic_energy": "O 90%", "motion": "bends P₂O₇ groups"}, {"frequency_cm-1": 498, "symmetry": "Ag", "relative_intensity": null, "raman_active": true, "kinetic_energy": "O 89%", "motion": "bends P₂O₇ groups"}, {"frequency_cm-1": 502, "symmetry": "Bu (⊥ b)", "relative_intensity": 19, "raman_active": false, "kinetic_energy": "O 92%", "motion": "bends P₂O₇ groups"}, {"frequency_cm-1": 504, "symmetry": "Bg", "relative_intensity": null, "raman_active": true, "kinetic_energy": "O 95%", "motion": "bends P₂O₇ groups"}, {"frequency_cm-1": 506, "symmetry": "Au (∥ b)", "relative_intensity": 34, "raman_active": false, "kinetic_energy": "O 86%", "motion": "bends P₂O₇ groups"}, {"frequency_cm-1": 510, "symmetry": "Bu (⊥ b)", "relative_intensity": 33, "raman_active": false, "kinetic_energy": "O 63%, P 36%", "motion": "bends P₂O₇ groups"}, {"frequency_cm-1": 522, "symmetry": "Au (∥ b)", "relative_intensity": 34, "raman_active": false, "kinetic_energy": "O 60%, P 39%", "motion": "bends P₂O₇ groups"}, {"frequency_cm-1": 527, "symmetry": "Bg", "relative_intensity": null, "raman_active": true, "kinetic_energy": "O 82%, P 18%", "motion": "bends P₂O₇ groups"}, {"frequency_cm-1": 529, "symmetry": "Ag", "relative_intensity": null, "raman_active": true, "kinetic_energy": "O 67%, P 32%", "motion": "bends P₂O₇ groups"}, {"frequency_cm-1": 530, "symmetry": "Au (∥ b)", "relative_intensity": 7, "raman_active": false, "kinetic_energy": "O 80%, P 19%", "motion": "bends P₂O₇ groups"}, {"frequency_cm-1": 531, "symmetry": "Bg", "relative_intensity": null, "raman_active": true, "kinetic_energy": "O 74%, P 25%", "motion": "bends P₂O₇ groups"}, {"frequency_cm-1": 536, "symmetry": "Ag", "relative_intensity": null, "raman_active": true, "kinetic_energy": "O 72%, P 27%", "motion": "bends P₂O₇ groups"}, {"frequency_cm-1": 538, "symmetry": "Bu (⊥ b)", "relative_intensity": 16, "raman_active": false, "kinetic_energy": "O 77%, P 23%", "motion": "bends P₂O₇ groups"}, {"frequency_cm-1": 549, "symmetry": "Ag", "relative_intensity": null, "raman_active": true, "kinetic_energy": "O 75%, P 22%", "motion": "bends P₂O₇ groups"}, {"frequency_cm-1": 556, "symmetry": "Au (∥ b)", "relative_intensity": 1, "raman_active": false, "kinetic_energy": "O 83%, P 16%", "motion": "bends P₂O₇ groups"}, {"frequency_cm-1": 556, "symmetry": "Bu (⊥ b)", "relative_intensity": 0, "raman_active": false, "kinetic_energy": "O 79%, P 19%", "motion": "bends P₂O₇ groups"}, {"frequency_cm-1": 576, "symmetry": "Bg", "relative_intensity": null, "raman_active": true, "kinetic_energy": "O 72%, P 25%", "motion": "bends P₂O₇ groups"}, {"frequency_cm-1": 587, "symmetry": "Bu (⊥ b)", "relative_intensity": 13, "raman_active": false, "kinetic_energy": "O 79%, P 19%", "motion": "bends P₂O₇ groups"}, {"frequency_cm-1": 594, "symmetry": "Au (∥ b)", "relative_intensity": 0, "raman_active": false, "kinetic_energy": "O 77%, P 20%", "motion": "bends P₂O₇ groups"}, {"frequency_cm-1": 596, "symmetry": "Ag", "relative_intensity": null, "raman_active": true, "kinetic_energy": "O 80%, P 19%", "motion": "bends P₂O₇ groups"}, {"frequency_cm-1": 597, "symmetry": "Bg", "relative_intensity": null, "raman_active": true, "kinetic_energy": "O 77%, P 19%", "motion": "bends P₂O₇ groups"}, {"frequency_cm-1": 618, "symmetry": "Ag", "relative_intensity": null, "raman_active": true, "kinetic_energy": "O 75%, P 22%", "motion": "bends P₂O₇ groups"}, {"frequency_cm-1": 625, "symmetry": "Au (∥ b)", "relative_intensity": 0, "raman_active": false, "kinetic_energy": "O 73%, P 25%", "motion": "bends P₂O₇ groups"}, {"frequency_cm-1": 630, "symmetry": "Bu (⊥ b)", "relative_intensity": 3, "raman_active": false, "kinetic_energy": "O 77%, P 20%", "motion": "bends P₂O₇ groups"}, {"frequency_cm-1": 632, "symmetry": "Bg", "relative_intensity": null, "raman_active": true, "kinetic_energy": "O 77%, P 20%", "motion": "bends P₂O₇ groups"}, {"frequency_cm-1": 741, "symmetry": "Bu (⊥ b)", "relative_intensity": 9, "raman_active": false, "kinetic_energy": "O 52%, P 48%", "motion": "stretches P–O symmetrically"}, {"frequency_cm-1": 742, "symmetry": "Au (∥ b)", "relative_intensity": 11, "raman_active": false, "kinetic_energy": "O 56%, P 44%", "motion": "stretches P–O symmetrically"}, {"frequency_cm-1": 765, "symmetry": "Bg", "relative_intensity": null, "raman_active": true, "kinetic_energy": "O 60%, P 40%", "motion": "stretches P–O symmetrically"}, {"frequency_cm-1": 768, "symmetry": "Ag", "relative_intensity": null, "raman_active": true, "kinetic_energy": "O 59%, P 41%", "motion": "stretches P–O symmetrically"}, {"frequency_cm-1": 926, "symmetry": "Bu (⊥ b)", "relative_intensity": 52, "raman_active": false, "kinetic_energy": "O 82%, P 18%", "motion": "stretches P–O"}, {"frequency_cm-1": 929, "symmetry": "Ag", "relative_intensity": null, "raman_active": true, "kinetic_energy": "O 79%, P 21%", "motion": "stretches P–O"}, {"frequency_cm-1": 934, "symmetry": "Au (∥ b)", "relative_intensity": 91, "raman_active": false, "kinetic_energy": "O 81%, P 18%", "motion": "stretches P–O"}, {"frequency_cm-1": 947, "symmetry": "Bg", "relative_intensity": null, "raman_active": true, "kinetic_energy": "O 77%, P 23%", "motion": "stretches P–O"}, {"frequency_cm-1": 990, "symmetry": "Ag", "relative_intensity": null, "raman_active": true, "kinetic_energy": "O 90%", "motion": "stretches P–O antisymmetrically"}, {"frequency_cm-1": 994, "symmetry": "Bg", "relative_intensity": null, "raman_active": true, "kinetic_energy": "O 90%", "motion": "stretches P–O antisymmetrically"}, {"frequency_cm-1": 998, "symmetry": "Bu (⊥ b)", "relative_intensity": 33, "raman_active": false, "kinetic_energy": "O 92%", "motion": "stretches P–O"}, {"frequency_cm-1": 1000, "symmetry": "Au (∥ b)", "relative_intensity": 28, "raman_active": false, "kinetic_energy": "O 88%", "motion": "stretches P–O antisymmetrically"}, {"frequency_cm-1": 1013, "symmetry": "Ag", "relative_intensity": null, "raman_active": true, "kinetic_energy": "O 61%, P 39%", "motion": "stretches P–O antisymmetrically"}, {"frequency_cm-1": 1016, "symmetry": "Bg", "relative_intensity": null, "raman_active": true, "kinetic_energy": "O 59%, P 41%", "motion": "stretches P–O antisymmetrically"}, {"frequency_cm-1": 1020, "symmetry": "Au (∥ b)", "relative_intensity": 14, "raman_active": false, "kinetic_energy": "O 74%, P 26%", "motion": "stretches P–O"}, {"frequency_cm-1": 1021, "symmetry": "Bu (⊥ b)", "relative_intensity": 61, "raman_active": false, "kinetic_energy": "O 76%, P 24%", "motion": "stretches P–O"}, {"frequency_cm-1": 1032, "symmetry": "Bu (⊥ b)", "relative_intensity": 77, "raman_active": false, "kinetic_energy": "O 62%, P 38%", "motion": "stretches P–O antisymmetrically"}, {"frequency_cm-1": 1043, "symmetry": "Ag", "relative_intensity": null, "raman_active": true, "kinetic_energy": "O 68%, P 32%", "motion": "stretches P–O"}, {"frequency_cm-1": 1051, "symmetry": "Bg", "relative_intensity": null, "raman_active": true, "kinetic_energy": "O 75%, P 25%", "motion": "stretches P–O symmetrically"}, {"frequency_cm-1": 1052, "symmetry": "Au (∥ b)", "relative_intensity": 20, "raman_active": false, "kinetic_energy": "O 63%, P 37%", "motion": "stretches P–O antisymmetrically"}, {"frequency_cm-1": 1074, "symmetry": "Ag", "relative_intensity": null, "raman_active": true, "kinetic_energy": "O 67%, P 33%", "motion": "stretches P–O"}, {"frequency_cm-1": 1081, "symmetry": "Au (∥ b)", "relative_intensity": 50, "raman_active": false, "kinetic_energy": "O 65%, P 35%", "motion": "stretches P–O"}, {"frequency_cm-1": 1095, "symmetry": "Bg", "relative_intensity": null, "raman_active": true, "kinetic_energy": "O 59%, P 40%", "motion": "stretches P–O antisymmetrically"}, {"frequency_cm-1": 1103, "symmetry": "Bu (⊥ b)", "relative_intensity": 100, "raman_active": false, "kinetic_energy": "O 59%, P 41%", "motion": "stretches P–O antisymmetrically"}, {"frequency_cm-1": 1140, "symmetry": "Ag", "relative_intensity": null, "raman_active": true, "kinetic_energy": "O 59%, P 41%", "motion": "stretches P–O antisymmetrically"}, {"frequency_cm-1": 1145, "symmetry": "Au (∥ b)", "relative_intensity": 36, "raman_active": false, "kinetic_energy": "O 59%, P 41%", "motion": "stretches P–O antisymmetrically"}, {"frequency_cm-1": 1145, "symmetry": "Bu (⊥ b)", "relative_intensity": 53, "raman_active": false, "kinetic_energy": "O 59%, P 41%", "motion": "stretches P–O antisymmetrically"}, {"frequency_cm-1": 1146, "symmetry": "Bg", "relative_intensity": null, "raman_active": true, "kinetic_energy": "O 60%, P 40%", "motion": "stretches P–O antisymmetrically"}, {"frequency_cm-1": 1150, "symmetry": "Ag", "relative_intensity": null, "raman_active": true, "kinetic_energy": "O 60%, P 40%", "motion": "stretches P–O antisymmetrically"}, {"frequency_cm-1": 1170, "symmetry": "Bg", "relative_intensity": null, "raman_active": true, "kinetic_energy": "O 58%, P 41%", "motion": "stretches P–O antisymmetrically"}, {"frequency_cm-1": 1175, "symmetry": "Bu (⊥ b)", "relative_intensity": 31, "raman_active": false, "kinetic_energy": "O 59%, P 41%", "motion": "stretches P–O antisymmetrically"}, {"frequency_cm-1": 1200, "symmetry": "Au (∥ b)", "relative_intensity": 2, "raman_active": false, "kinetic_energy": "O 57%, P 43%", "motion": "stretches P–O antisymmetrically"}]}, "structure": {"cell": {"a": 5.233, "b": 8.035, "c": 13.256, "beta": 111.72}, "sites": [["Ca", "4e", 0.0126, 0.1786, 0.2242], ["Cu", "4e", 0.3163, 0.64, 0.6109], ["P", "4e", 0.3265, 0.2011, 0.0148], ["P", "4e", 0.4108, 0.0277, 0.6643], ["O", "4e", 0.1158, 0.1851, 0.9018], ["O", "4e", 0.1782, 0.0434, 0.7054], ["O", "4e", 0.2517, 0.1021, 0.0995], ["O", "4e", 0.3108, 0.1059, 0.5455], ["O", "4e", 0.3303, 0.6229, 0.7657], ["O", "4e", 0.3738, 0.6653, 0.4716], ["O", "4e", 0.498, 0.6496, 0.1547]], "relaxed_in": "r²SCAN", "starting_structure": "a measured one from the Crystallography Open Database"}, "ground_state": {"method": "r²SCAN", "program": "dft", "energy_above_hull_meV_per_atom": 0, "magnetic_order": "antiferromagnetic"}, "notes_on_the_results": {"notes": ["The second strongest line, at 934 cm⁻¹, is 91% as strong as the strongest, so a small error could make them change places.", "The Born charges, as means over directions and each element's atoms, are 2.57 for Ca, 2.06 for Cu, 3.65 for P and −1.70 for O. A line's dipole needn't follow from the mean Born charges, since their principal values run from 3.03 to 4.38 for P and from −3.41 to −0.86 for O.", "The remaining notes are on the crystal's structure and ground state.", "Learned potentials relaxed some other structures of this formula and put them higher, and DFT didn't calculate them, so one may still be lower.", "Without a U, the gap in r²SCAN of a compound with moments on an open d shell can be several times too narrow."]}, "run_times": {"this_property": ["r²SCAN finite-difference Γ-point phonons with their ground state (44 atoms, 30 k-points, spin-polarised): 1.9 h on 16 vCPUs (AMD EPYC).", "r²SCAN single point with Berry-phase polarisation, 67 runs (44 atoms, 72 k-points, spin-polarised): 3.1 to 16 min each on 16 vCPUs, summing to 7.6 h.", "HSE06 single point (44 atoms, 12 k-points, spin-polarised): 61 s on 16 vCPUs (AMD EPYC).", "HSE06 DFPT permittivity and Born charges with their ground state (44 atoms, 12 k-points, spin-polarised): 27 min on 32 vCPUs (AMD EPYC).", "Together these used 167 vCPU-hours."]}}